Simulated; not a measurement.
{"formula": "LaCu3", "space_group": "Pnma", "property": "electric field gradients and quadrupole couplings", "method": {"name": "r²SCAN", "program": "dft", "known_error": "In our tests on 74 crystals, 83 quadrupole couplings of various elements lay typically 10% from the measured ones, and within 25% four times in five, though small ones can be far off."}, "notes": ["The gradients are for atoms at rest. Vzz is the tensor's principal value of largest size. A coupling is the size of eQVzz/h, for the isotope's tabulated quadrupole moment Q (Stone, IAEA, INDC(NDS)-0833, 2021). A site's number counts its element's sites in the structure's order."], "caution": "Some of these results are doubtful; see the notes after them.", "values": {"sites": {"La": {"Vzz_1e21_V_per_m2": -7.14, "asymmetry": 0.65, "isotope": "139La", "quadrupole_coupling_size_MHz": 35.6, "highest_NQR_line_MHz": 7.29}, "Cu1": {"Vzz_1e21_V_per_m2": 9.19, "asymmetry": 0.03, "Vzz_axis": "at 88° to its shortest bond (to Cu)", "isotope": "63Cu", "quadrupole_coupling_size_MHz": 48.9, "highest_NQR_line_MHz": 24.5}, "Cu2": {"Vzz_1e21_V_per_m2": 5.92, "asymmetry": 0.61, "Vzz_axis": "at 78° to its shortest bond (to Cu)", "isotope": "63Cu", "quadrupole_coupling_size_MHz": 31.5, "highest_NQR_line_MHz": 16.7}}}, "structure": {"cell": {"a": 7.521, "b": 6.791, "c": 5.494}, "sites": [["La", "4c", 0.0454, 0.25, 0.1259], ["Cu", "4c", 0.3709, 0.25, 0.8416], ["Cu", "8d", 0.1584, 0.0632, 0.5808]], "relaxed_in": "r²SCAN", "starting_structure": "a calculated one from the Alexandria database"}, "ground_state": {"method": "r²SCAN", "program": "dft", "energy_above_hull_meV_per_atom": 23, "magnetic_order": "none"}, "notes_on_the_results": {"notes": ["By Löwdin's projections, Cu1's d orbitals hold 9.73 electrons, and dxy + dx²−y² − (dxz + dyz)/2 − dz² is +0.03, with z along the axis of Vzz; Cu2's d orbitals hold 9.73 electrons, and dxy + dx²−y² − (dxz + dyz)/2 − dz² is +0.01, with z along the axis of Vzz. These counts move charge from anions to cations, so they compare only between sites with like neighbours, and to about 0.03 electron. A positive imbalance makes Vzz more positive, but uneven p orbitals, which aren't counted, often outweigh it.", "At La, a coarser mesh of k-points may change the gradient by up to a quarter, or by 0.04 × 10²¹ V/m² where it is small.", "The remaining notes are on the crystal's structure and ground state.", "Learned potentials relaxed some other structures of this formula and put them higher, and DFT didn't calculate them, so one may still be lower."]}, "run_times": {"this_property": ["r²SCAN single point with electric field gradients, 2 runs (16 atoms): 13 s (336 k-points) and 22 s (672 k-points) on 16 vCPUs (AMD EPYC).", "r²SCAN single point (16 atoms, 336 k-points): 19 s on 16 vCPUs (AMD EPYC).", "Together these used 14 vCPU-minutes."]}}